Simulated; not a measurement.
{"formula": "SrYCuTeS2", "space_group": "Cmcm", "property": "phonon spectrum", "method": {"name": "harmonic phonons by finite displacements in r²SCAN+rVV10", "program": "Our DFT code for the forces and phonopy 4.13 for the interpolation, with our own scripts for the force constants and sums", "known_error": "In our tests of r²SCAN, 11 of 136 crystals with a measured structure had an imaginary mode, and in 7 crystals whose lowest mode was at 20i to 73i cm⁻¹, VASP's lay within 9 cm⁻¹ of it."}, "notes": ["The force constants are from frozen waves at 6 distinct wavevectors, on a superlattice that is at least 8 Å across.", "The LO–TO splitting is from Born charges and ε∞ found by perturbation theory in our DFT code with r²SCAN.", "The optical frequencies at Γ are without the shift of the longitudinal modes.", "The zone's boundary is listed only where a wave doubles the cell.", "The dispersion's lines are in the reciprocal axes of the conventional cell, and run from Γ up to the wave that doubles the primitive cell. A point with * is interpolated, which is least sure for the lowest branches, and can make a real mode imaginary. At ζ = 0 the longitudinal modes have their shift for that direction. On a superlattice under 10 Å across, a low mode with * can be off by half or more, as one was in our test of HfVGe.", "A negative frequency is an imaginary one.", "Wavevectors q are in the reciprocal axes of the conventional cell. After ≡ comes the shortest equivalent one.", "The values leave out spin–orbit coupling.", "The remaining notes are on the crystal's structure and ground state.", "r²SCAN+rVV10 puts Cu's and Ag's filled d levels too high, so such a compound's gap is typically 0.6 to 1.1 eV too narrow, and can close."], "caution": "Some of these results are doubtful; see the notes after them.", "values": {"has_imaginary_modes": true, "most_imaginary_frequency_cm-1": -23, "most_imaginary_at": "q = (1, 0, 0) ≡ (0, 1, 0)", "highest_frequency_cm-1": 303, "optical_frequencies_at_gamma_cm-1": [38, 53, 64, 75, 76, 78, 91, 104, 105, 112, 112, 119, 127, 137, 138, 147, 147, 151, 156, 158, 175, 202, 207, 215, 219, 223, 250, 252, 258, 260, 261, 279, 287], "highest_longitudinal_frequency_at_gamma_cm-1": 303, "frequencies_at_zone_boundary_cm-1": {"q = (1, 0, 0) ≡ (0, 1, 0)": [-23, 40, 51, 64, 65, 71, 76, 77, 80, 81, 91, 92, 96, 106, 118, 124, 127, 143, 148, 150, 156, 170, 174, 181, 203, 208, 214, 219, 224, 242, 257, 260, 262, 268, 281, 290], "q = (0, 0, 1/2)": [-1, -1, 35, 35, 60, 60, 77, 77, 89, 89, 99, 99, 109, 109, 120, 120, 143, 143, 147, 147, 155, 155, 176, 176, 204, 204, 217, 217, 254, 254, 256, 256, 265, 265, 284, 284], "q = (1, 0, 1/2) ≡ (0, 1, 1/2)": [49, 49, 58, 58, 60, 60, 68, 68, 81, 81, 100, 100, 102, 102, 106, 106, 139, 139, 149, 149, 168, 168, 176, 176, 205, 205, 217, 217, 240, 240, 256, 256, 267, 267, 283, 283], "q = (1/2, 1/2, 0)": [57, 67, 67, 75, 76, 82, 84, 86, 92, 107, 113, 115, 116, 118, 129, 142, 144, 153, 155, 157, 166, 169, 170, 184, 216, 227, 232, 233, 242, 247, 252, 252, 260, 262, 264, 274], "q = (1/2, 1/2, 1/2)": [66, 66, 77, 77, 79, 79, 84, 84, 94, 94, 111, 111, 118, 118, 135, 135, 147, 147, 163, 163, 167, 167, 176, 176, 220, 220, 237, 237, 240, 240, 252, 252, 262, 262, 269, 269]}, "dispersion_cm-1": {"(ζ, 0, 0)": {"ζ = 0": [0, 0, 0, 38, 53, 64, 75, 76, 80, 91, 104, 105, 112, 112, 119, 127, 137, 138, 147, 150, 151, 156, 158, 175, 202, 215, 219, 223, 250, 252, 258, 260, 261, 279, 287, 287], "ζ = 1/2*": [57, 66, 70, 74, 77, 81, 83, 86, 90, 108, 113, 115, 117, 120, 130, 134, 150, 153, 154, 157, 167, 168, 170, 183, 216, 227, 231, 233, 242, 247, 251, 252, 260, 262, 264, 274], "ζ = 1": [-23, 40, 51, 64, 65, 71, 76, 77, 80, 81, 91, 92, 96, 106, 118, 124, 127, 143, 148, 150, 156, 170, 174, 181, 203, 208, 214, 219, 224, 242, 257, 260, 262, 268, 281, 290]}, "(0, ζ, 0)": {"ζ = 0": [0, 0, 0, 38, 53, 64, 75, 76, 78, 91, 104, 105, 112, 117, 119, 127, 137, 145, 147, 147, 156, 158, 159, 188, 202, 207, 215, 219, 223, 250, 252, 258, 261, 274, 279, 303], "ζ = 1/2*": [-16, 32, 39, 43, 57, 67, 74, 76, 78, 91, 97, 101, 103, 109, 119, 124, 140, 141, 148, 148, 156, 162, 167, 186, 203, 208, 215, 219, 223, 244, 258, 258, 261, 272, 278, 297], "ζ = 1": [-23, 40, 51, 64, 65, 71, 76, 77, 80, 81, 91, 92, 96, 106, 118, 124, 127, 143, 148, 150, 156, 170, 174, 181, 203, 208, 214, 219, 224, 242, 257, 260, 262, 268, 281, 290]}, "(0, 0, ζ)": {"ζ = 0": [0, 0, 0, 40, 53, 64, 75, 76, 78, 95, 104, 105, 112, 112, 119, 127, 138, 140, 147, 147, 151, 158, 175, 177, 202, 207, 215, 219, 250, 252, 258, 260, 261, 272, 279, 287], "ζ = 1/4*": [-10, 19, 25, 36, 48, 73, 74, 77, 78, 96, 101, 107, 109, 111, 115, 125, 141, 142, 147, 147, 152, 157, 176, 177, 203, 206, 216, 219, 251, 253, 257, 258, 262, 269, 281, 286], "ζ = 1/3*": [-11, 20, 25, 44, 44, 70, 77, 77, 79, 97, 98, 105, 107, 111, 117, 124, 142, 142, 147, 147, 153, 156, 176, 177, 203, 206, 216, 218, 253, 253, 257, 258, 263, 267, 282, 285], "ζ = 1/2": [-1, -1, 35, 35, 60, 60, 77, 77, 89, 89, 99, 99, 109, 109, 120, 120, 143, 143, 147, 147, 155, 155, 176, 176, 204, 204, 217, 217, 254, 254, 256, 256, 265, 265, 284, 284]}}, "density_of_states": {"bin_width_cm-1": 20, "percent_of_modes": [0, 1, 5, 12, 10, 10, 9, 9, 10, 0, 4, 8, 12, 9, 1], "percent_imaginary": 0.1}, "mean_frequency_cm-1": null, "zero_point_energy_meV_per_atom": null, "vibrational_entropy_J_per_K_mol_atoms": null, "isochoric_heat_capacity_J_per_K_mol_atoms": null}, "structure": {"cell": {"a": 4.014, "b": 13.889, "c": 10.936}, "sites": [["Sr", "4c", 0, 0.2136, 0.25], ["Y", "4a", 0, 0, 0], ["Cu", "4c", 0, 0.5209, 0.25], ["Te", "4c", 0, 0.9007, 0.25], ["S", "8f", 0, 0.3796, 0.5799]], "relaxed_in": "r²SCAN+rVV10", "starting_structure": "a calculated one from the Open Quantum Materials Database"}, "ground_state": {"method": "r²SCAN+rVV10", "program": "our DFT code", "energy_above_hull_meV_per_atom": 67, "magnetic_order": "none"}, "notes_on_the_results": {"notes": ["There are imaginary modes at 2 of the 6 wavevectors that were calculated. The lowest calculated mode is 23i cm⁻¹ at the zone-boundary point q = (1, 0, 0) ≡ (0, 1, 0). It has 28% of its kinetic energy on Te, 24% on Sr, 21% on Y, 15% on S and 13% on Cu, and moves the atoms mostly along c. So the crystal would probably distort at 0 K, unless zero-point motion prevents it. Heat can make such a structure stable, which harmonic phonons can't show.", "The sums over the modes don't count as values, since they need every mode to be real. With every imaginary mode taken as a real one of the same size, the sums over the zone give a mean frequency of 156 cm⁻¹, a zero-point energy of 29.1 meV per atom, and at 298 K an entropy of 35.9 and a heat capacity of 23.6 J/(K·mol of atoms). The lowest gap in the spectrum runs from 188 to 202 cm⁻¹."]}, "run_times": {"this_property": ["Our DFT code, r²SCAN+rVV10 single point, 56 runs: from 9 s (12 atoms, 192 k-points) to 74 s (24 atoms, 96 k-points) on 16 vCPUs, summing to 40 min.", "Our DFT code, r²SCAN DFPT permittivity and Born charges with their ground state (12 atoms, 96 k-points, 324-point k-mesh for the density and further k-points of its own for the field's response): 77 s on 16 vCPUs (AMD EPYC).", "phonopy, phonon spectrum and thermal properties from given force constants (12 atoms): 3 s on 4 vCPUs (AMD EPYC).", "phonopy, phonon density of states from given force constants (12 atoms): 2 s on 4 vCPUs (AMD EPYC).", "phonopy, phonon dispersion from given force constants (12 atoms): 2 s on 4 vCPUs (AMD EPYC).", "Together these used 11 vCPU-hours."]}}